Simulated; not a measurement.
{"formula": "C4H20N4O6P2Zn", "space_group": "P2_1/c", "property": "effective masses", "method": {"name": "r²SCAN+rVV10 without spin–orbit coupling or phonons, as the bare bands' conductivity masses, averaged over each edge's carriers at 300 K", "program": "The DFT code and BoltzTraP2 26.3.1", "known_error": "We have no test on bands as narrow as its holes', whose masses depend strongly on the functional, and whose real carriers often hop as small polarons, while in our tests the electrons' masses of 12 semiconductors were 8% off HSE06's."}, "notes": ["A carrier's mass is the harmonic mean over directions.", "The distance to the next band is the least at one k-point, among the states within 0.1 eV of the edge.", "Values are capped at 50 mₑ. A heavier mass is only rough, and the interpolation's noise can make it far too light.", "Coordinates of k are in the reciprocal axes of the conventional cell.", "The remaining notes are on the crystal's structure and ground state.", "The gap in r²SCAN+rVV10 is typically 20 to 30% too narrow, by our tests."], "structure": {"cell": {"a": 5.616, "b": 16.787, "c": 6.252, "beta": 89.72}, "sites": [["N", "4e", 0.1044, 0.1191, 0.9371], ["N", "4e", 0.2304, 0.5435, 0.2338], ["H", "4e", 0.0348, 0.7196, 0.7339], ["H", "4e", 0.0697, 0.0812, 0.4399], ["H", "4e", 0.1131, 0.6585, 0.1541], ["H", "4e", 0.1764, 0.1474, 0.0669], ["H", "4e", 0.2164, 0.6837, 0.5216], ["H", "4e", 0.2413, 0.1197, 0.8281], ["H", "4e", 0.2867, 0.4942, 0.1529], ["H", "4e", 0.3844, 0.5677, 0.2894], ["H", "4e", 0.4336, 0.1835, 0.3823], ["H", "4e", 0.4424, 0.2554, 0.2195], ["Zn", "2a", 0, 0, 0], ["C", "4e", 0.0947, 0.6656, 0.6505], ["C", "4e", 0.1157, 0.599, 0.0836], ["P", "4e", 0.2726, 0.6034, 0.8279], ["O", "4e", 0.2773, 0.5207, 0.7312], ["O", "4e", 0.416, 0.1981, 0.2314], ["O", "4e", 0.487, 0.1427, 0.6354]], "relaxed_in": "r²SCAN+rVV10", "starting_structure": "a measured one from the Crystallography Open Database"}, "values": {"electron_mass_mₑ": 1.1, "electron_masses_by_direction_mₑ": {"along [10−1]": 0.8, "along b": 0.87, "at 6° from [101]": 3.0}, "electron_density_of_states_mass_mₑ": 1.3, "effective_density_of_conduction_states_at_300_K_per_cm3": 3.7e+19, "conduction_bottom_at": "Γ", "distance_to_the_next_conduction_band_eV": 0.15, "hole_mass_mₑ": 3.0, "hole_masses_by_direction_mₑ": {"at 14° from the normal to the ab plane": 1.3, "at 14° from a": 4.3, "along b": "over 50"}, "hole_density_of_states_mass_mₑ": 5.2, "effective_density_of_valence_states_at_300_K_per_cm3": 3e+20, "valence_top_at": "zone-boundary point k = (0, 0.5, 0.5)", "distance_to_the_next_valence_band_eV": 0.0}, "ground_state": {"method": "r²SCAN+rVV10", "program": "dft", "energy_above_hull_meV_per_atom": 129, "magnetic_order": "none"}, "notes_on_the_results": {"notes": ["Holes, whose edge lies at the zone-boundary point k = (0, 0.5, 0.5): 1.33 mₑ at 14° from the normal to the ab plane, 4.35 at 14° from a and 140 along b, with a harmonic mean of 3.04. Their density-of-states mass, with all bands and valleys, is 5.19 mₑ. Two bands meet at the edge."]}, "run_times": {"this_property": ["r²SCAN+rVV10 single point with band energies, 7 runs (74 atoms, 16 k-points): from 14 s (bands at 39 k-points) to 97 s (bands at 320 k-points) on 16 vCPUs (AMD EPYC), summing to 6.7 min.", "BoltzTraP2, band interpolation and Boltzmann transport (74 atoms, 4 bands, 657 irreducible k-points): 12 s on 4 vCPUs (Intel Xeon).", "Together these used 1.8 vCPU-hours."]}}